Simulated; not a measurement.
{"series": "A free film of a compound in the phase tetragonal (P4₂/nmc) with (110) faces, 6 layers of cations thick, at its crystal's own lattice, with 1 × (HCl taken up) on each face of the cell", "what_changes": "the compound", "about": "These values are gathered from the members' own records, and the series may have further members that aren't given here. A pair of members is compared in the methods that have both. The methods disagree on it if two put it in opposite orders, each by more than any stated margin, and it's otherwise too close to tell if one is within that margin. Signs are counted likewise. A percentage is null where the mean size is within the margin. Agreement between methods doesn't show that they're right.", "quantities": [{"quantity": "the film's energy over the compound's usual crystal, against free HCl at 0 K, in meV per cation", "methods_and_checks": ["Single points, in VASP unless another code is named, on r²SCAN+rVV10 structures that the learned potential PET-MAD searched, at 0 K with static nuclei. One-shot HSE06 is HSE06's energy and levels on r²SCAN+rVV10's orbitals, without self-consistency. It hasn't been checked against measurements. A search with twice the effort, from another seed, found a lower form, by over 0.02 J/m², in 3 of 34 films with an ending or moved ions that keep their phase. The largest gain was 0.09 J/m², or 8% of their mean surface energy. The records give the forms so found, but a film with no such start may have missed as much."], "members": [{"member": "HfO2", "note": "It has left its phase, as it was cut, and its middle fits the monoclinic (P2₁/c) crystal."}, {"member": "ZrO2", "note": "A film that we count as having left this phase is 0.37 J/m² lower in r²SCAN+rVV10. Any faces with which it leaves its phase are passed over, so its faces needn't be those that it has at other thicknesses. It was cut through a plane of cations, which left at least one face grooved or stepped, with its outer plane only partly filled. Its layers here are equal groups of cations in order of their heights as cut, and one may span two planes. It lies on another cut of the crystal than the one that breaks the fewest bonds, on which it ended higher or left its phase. Like films may lie on either cut, and a difference between them can be mainly due to that. The bare film that its change counts from lies on another cut of the crystal, so that change includes rearranging the film from one cut to the other. The bare film that its change counts from is only metastable, 0.54 J/m² over one that has left the phase, in r²SCAN+rVV10.", "r²SCAN+rVV10": 286.0, "r²SCAN": 257.3, "PBEsol": 239.8, "LDA": 240.1, "one-shot HSE06": 246.3, "HSE06": 244.1}]}, {"quantity": "the film's gap, in eV", "methods_and_checks": ["Single points, in VASP unless another code is named, on r²SCAN+rVV10 structures that the learned potential PET-MAD searched, at 0 K with static nuclei. One-shot HSE06 is HSE06's energy and levels on r²SCAN+rVV10's orbitals, without self-consistency. The crystals' ionisation energies in HSE06, one-shot or self-consistent, against 9 from photoemission on oxides and GaN: 7% off on average (our mark is 10%), and 3 are too large in size; the changes between them are 71% off (mark 50%), and 24 of 27 go the right way. This missed our marks. A search with twice the effort, from another seed, found a lower form, by over 0.02 J/m², in 3 of 34 films with an ending or moved ions that keep their phase. The largest gain was 0.09 J/m², or 8% of their mean surface energy. The records give the forms so found, but a film with no such start may have missed as much. With hydrogen on the faces, the levels depend on which of several nearly tied arrangements is lowest. In 33 of our first 94 watered films with several forms, those within 0.1 eV of each other differed by over 0.5 eV in the vacuum's step, and by up to 1.9 eV, or 30% of an ionisation energy. One-shot gaps are wider than self-consistent ones by 10% in TiO2, 32% in CeO2, and within 5% of them in our other compounds that had both."], "members": [{"member": "HfO2", "note": "It has left its phase, as it was cut, and its middle fits the monoclinic (P2₁/c) crystal."}, {"member": "ZrO2", "note": "A film that we count as having left this phase is 0.37 J/m² lower in r²SCAN+rVV10. Any faces with which it leaves its phase are passed over, so its faces needn't be those that it has at other thicknesses. It was cut through a plane of cations, which left at least one face grooved or stepped, with its outer plane only partly filled. Its layers here are equal groups of cations in order of their heights as cut, and one may span two planes. It lies on another cut of the crystal than the one that breaks the fewest bonds, on which it ended higher or left its phase. Like films may lie on either cut, and a difference between them can be mainly due to that. The bare film that its change counts from lies on another cut of the crystal, so that change includes rearranging the film from one cut to the other. The bare film that its change counts from is only metastable, 0.54 J/m² over one that has left the phase, in r²SCAN+rVV10.", "r²SCAN+rVV10": 4.56, "one-shot HSE06": 5.78, "HSE06": 5.68}]}, {"quantity": "the energy of the change from the bare film, against free HCl at 0 K, in eV for each (HCl taken up)", "methods_and_checks": ["Single points, in VASP unless another code is named, on r²SCAN+rVV10 structures that the learned potential PET-MAD searched, at 0 K with static nuclei. One-shot HSE06 is HSE06's energy and levels on r²SCAN+rVV10's orbitals, without self-consistency. It hasn't been checked against measurements. A search with twice the effort, from another seed, found a lower form, by over 0.02 J/m², in 3 of 34 films with an ending or moved ions that keep their phase. The largest gain was 0.09 J/m², or 8% of their mean surface energy. The records give the forms so found, but a film with no such start may have missed as much."], "members": [{"member": "HfO2", "note": "It has left its phase, as it was cut, and its middle fits the monoclinic (P2₁/c) crystal."}, {"member": "ZrO2", "note": "A film that we count as having left this phase is 0.37 J/m² lower in r²SCAN+rVV10. Any faces with which it leaves its phase are passed over, so its faces needn't be those that it has at other thicknesses. It was cut through a plane of cations, which left at least one face grooved or stepped, with its outer plane only partly filled. Its layers here are equal groups of cations in order of their heights as cut, and one may span two planes. It lies on another cut of the crystal than the one that breaks the fewest bonds, on which it ended higher or left its phase. Like films may lie on either cut, and a difference between them can be mainly due to that. The bare film that its change counts from lies on another cut of the crystal, so that change includes rearranging the film from one cut to the other. The bare film that its change counts from is only metastable, 0.54 J/m² over one that has left the phase, in r²SCAN+rVV10.", "r²SCAN+rVV10": -2.178, "r²SCAN": -2.029, "PBEsol": -2.046, "LDA": -2.441, "one-shot HSE06": -2.049, "HSE06": -2.054}]}]}